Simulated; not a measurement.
{"formula": "Ta5Ge3", "space_group": "I4/mcm", "property": "electron–phonon coupling and superconductivity", "method": {"name": "Harmonic phonons and their coupling to the electrons by linear response in r²SCAN, without spin–orbit coupling, and then the isotropic Eliashberg equations, with an assumed μ* of 0.13, the conventional value (arXiv:cond-mat/9604124), which we take at the phonons' root mean square energy", "program": "dft", "known_error": "In our tests on 39 superconductors it gave 0.3 to 5.5 times the measured transition temperature, and typically 1.3 times, on 20 its λ was typically 1.5 times the value inferred from experiment, and a few metals that hardly superconduct, or don't, got transitions of up to 12 K."}, "notes": ["The mesh of phonons stands for a supercell 12 Å wide. The electrons' smearing of 0.4 eV, with which the phonons were calculated, can hide a weak charge-density wave. For the sums over the Fermi surface, the phonons and their coupling were interpolated onto a much denser mesh.", "Spin–orbit coupling is left out, which may matter with Ta.", "Our own script gets the gap at 0 K, which is Δ and not 2Δ, from the isotropic transition by Mitrović's fit, the coherence length from that gap, and the penetration depth from λ and the plasma energy, as means over directions for a crystal without defects."], "caution": "Some of these results are doubtful; see the notes after them.", "values": {"electron_phonon_coupling_lambda": 0.46, "lambda_by_the_element_that_moves": {"Ta": 0.37, "Ge": 0.09}, "three_lowest_branches_share_of_lambda_percent": 10, "most_strongly_coupled_share_of_the_zone_that_gives_half_of_lambda_percent": 46, "superconducting_temperature_K": 0.71, "superconducting_temperature_at_other_mu_star_K": {"0.10": 1.3, "0.16": 0.32}, "superconducting_temperature_anisotropic_K": 0.72, "superconducting_temperature_by_mcmillans_formula_K": 0.79, "superconducting_temperature_by_allen_and_dynes_formula_K": 0.81, "superconducting_gap_meV": 0.11, "london_penetration_depth_nm": 59, "coherence_length_nm": 700, "sommerfeld_coefficient_with_phonon_enhancement_mJ_per_K2_per_mol_of_formula_units": 10, "states_of_both_spins_at_fermi_level_per_eV_per_atom": 0.37, "plasma_energy_eV": 4.0, "root_mean_square_fermi_speed_1e6_m_per_s": 0.52, "coupling_weighted_logarithmic_mean_phonon_energy_meV": 15, "coupling_weighted_root_mean_square_phonon_energy_meV": 17, "lambda_times_mean_square_phonon_energy_meV2": 130, "phonon_energy_below_which_half_of_lambda_lies_meV": 14, "highest_phonon_energy_meV": 37}, "structure": {"cell": {"a": 6.627, "c": 12.023}, "sites": [["Ta", "4c", 0, 0, 0], ["Ta", "16l", 0.1608, 0.6608, 0.1539], ["Ge", "4a", 0, 0, 0.25], ["Ge", "8h", 0.364, 0.864, 0]], "relaxed_in": "r²SCAN", "starting_structure": "a calculated one from the Materials Project"}, "ground_state": {"method": "r²SCAN", "program": "dft", "energy_above_hull_meV_per_atom": 0, "magnetic_order": "none"}, "notes_on_the_results": {"notes": ["The anisotropic transition temperature is from equations that let the gap vary over the Fermi surface, and follow the density of states away from the Fermi level. At a quarter of that temperature, the middle 90% of the states at the Fermi level have gaps of 0.098 to 0.117 meV, a spread of 17% of their mean. With a transition under 1 K, that spread is unsure, and isn't among the values.", "With an eighth of the points on the mesh for the Fermi surface, λ comes out 6% lower, and the transition 0.2 K lower. That is usually mostly the coarser mesh's own error, and no error bar. The full mesh's density of states is within 3% of the converged one. The phonons' own mesh wasn't refined. The phonons were calculated directly at none of the wavevectors that would double the primitive cell, so an instability there could be missed."]}, "run_times": {"this_property": ["r²SCAN single point, 2 runs (16 atoms): 4 s (32 k-points) and 17 s (392 k-points) on 4 vCPUs (Intel Xeon 6975P-C).", "r²SCAN relaxation (16 atoms, 147 k-points, 4 steps): 5 s on 16 vCPUs (AMD EPYC).", "r²SCAN DFPT electron–phonon coupling with its ground state, Boltzmann resistivity and Eliashberg equations (16 atoms, 243 k-points, 9-point q-mesh, 4,608-point fine k- and q-mesh): 6.5 h on 60 vCPUs (Intel Xeon).", "Together these used 390 vCPU-hours."]}}